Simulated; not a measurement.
{"formula": "K3MnCrO8", "space_group": "R3m", "property": "point defect", "of": {"defect": "P on Cr's site"}, "method": {"name": "r²SCAN supercell at one k-point, searched from several starting structures in PBEsol, relaxed in VASP, given its energies by single points in our DFT code, corrected for its size, and set against HSE06's band edges", "program": "VASP 6.6.1 for the supercells' structures, with our DFT code for their energies, our DFT code for the band edges and the permittivity, and pydefect 0.10.1 for the correction", "known_error": "Twenty-four acceptors' levels were 0.26 eV from measured ones on average, and mostly too deep; formation energies were 0.5 eV off for Schottky and Frenkel pairs, nearly all in halides, and a like calculation of neutral oxygen vacancies was 0.8 eV off. All those tests but the oxygen vacancies' had VASP's energies for the supercells, and not our DFT code's. The cells weren't relaxed again in our DFT code, which would usually change the energies only slightly."}, "notes": ["Charges from +1 to −1 were calculated, in a supercell of 52 atoms whose images lie 9.7 Å apart. There, at one mean-value k-point, away from Γ, VASP relaxed nine defect structures with PBEsol, and then, with r²SCAN, the best at each charge that the defect held. A relaxation stops, often at its first step in the second functional, once it is predicted to gain under 4 meV more in the first or 8 meV in the second, and that gain is counted. One that runs out of steps may have up to 50 meV left. The size correction (after Kumagai and Oba) uses a static permittivity of 5.7 to 8.5 by axis.", "Each charge's spin was chosen at a k-point that splits degenerate levels, and in PBEsol unless another came close there, so a higher one may be the true one. Only the nearest neighbours are listed, so longer bonds may be left out."], "caution": "Some of these results are doubtful; see the notes after them.", "structure": {"cell": {"a": 5.755, "c": 21.16}, "sites": [["K", "3a", 0, 0, 0], ["K", "3a", 0, 0, 0.1935], ["K", "3a", 0, 0, 0.4054], ["Mn", "3a", 0, 0, 0.6066], ["Cr", "3a", 0, 0, 0.7921], ["O", "3a", 0, 0, 0.5316], ["O", "3a", 0, 0, 0.8696], ["O", "9b", 0.1547, 0.8453, 0.7653], ["O", "9b", 0.1821, 0.8179, 0.2984]], "relaxed_in": "r²SCAN", "starting_structure": "a calculated one from the Materials Project"}, "values": {"host_band_gap_eV": 2.05, "stable_charges": [0], "further_charges_may_be_stable": true, "transition_levels": [], "formation_energy_with_fermi_level_at_valence_band_top_eV": {"0": 0.76}, "formation_energy_with_fermi_level_in_mid_gap_eV": 0.76, "growth_for_these_energies": {"chemical_potentials_from_elements_at_0_K_eV": {"P": -9.01, "Cr": -8.14}, "in_equilibrium_with": ["the phases into which the crystal would decompose, in its place", "solid K₂CrO₄ from the Materials Project", "solid K₄P₂O₇ (structure by analogy)"]}, "unpaired_electrons": {"0": 1}}, "ground_state": {"method": "r²SCAN", "program": "our DFT code", "energy_above_hull_meV_per_atom": 8, "magnetic_order": "none"}, "notes_on_the_results": {"notes": ["Aligned by the mean electrostatic potential, HSE06's valence-band top lies 0.64 eV below r²SCAN's, and its conduction-band bottom 0.37 eV above r²SCAN's, whose gap is 1.04 eV with the supercell's settings. Unless it is said below, a deep level stays put while those edges move, so its depth changes by that edge's shift.", "The formation energies and levels are from single points in our DFT code with r²SCAN, at the same k-point, on the structures that VASP relaxed: the perfect cell's and the defect's at charges of +1, 0 and −1. The elements' energies are our DFT code's too, as the chemical potentials are. The structures, the spins, the orbitals that decide which states count and the relaxation that follows a capture are VASP's. So are r²SCAN's own gap and band edges above.", "At a charge of −1, it has 4 O at 1.55 Å, where Cr had 4 O at 1.64 Å. At a charge of 0, with one unpaired electron and 85% of the atoms' spin on three O, it has 4 O at 1.53 to 1.55 Å, where Cr had 4 O at 1.64 Å. At a charge of +1, with two unpaired electrons and 66% of the atoms' spin on four O, it has 4 O at 1.53 Å, where Cr had 4 O at 1.64 Å.", "By these energies the crystal can't form from O₂ at 1000 K and 1 bar (−1.10 eV for O), so, of the growths that its competing phases allow, the one that needs the least of that gas is taken, whether or not it is the best. These energies put the crystal 6 meV per atom above its competing phases of other formulas, which is within the functional's error, so it is taken as level with them, which narrows the chemical potentials' range or fixes them.", "The following capture's numbers are only for information, and aren't settled, since the energy of one of its two charges isn't. At a charge of −1 the defect can capture a hole from the valence-band top, which frees 1.73 eV. The atoms then move, by 1.8 amu^½ Å in mass-weighted distance, and give 0.50 eV to phonons, so the emission peaks at 1.23 eV. Of that relaxation, 0.34 eV is the correction for the cell's size, mostly for the ions' polarisation beyond it. The motion and its forces are only those within the cell. By the forces that set off that motion, the phonons' mean energy is 52 meV, and so the Huang–Rhys factor is 9.6. That makes the band 0.38 eV wide at half its height in the cold, and 0.43 eV at 300 K. The two states' parabolas cross 0.76 eV up, which is the classical barrier to capture without light. Any error in HSE06's gap passes into these energies.", "Not every starting structure settled in the search for a distortion that traps a hole at a charge of −1, so a lower state at a charge of 0 may have been missed.", "At a charge of +1, but for the move of the valence-band top to HSE06's, holes are bound hardly more deeply than in the perfect crystal, if at all, and may lie on the host. So that charge isn't counted. At a charge of −1, but for the move of the conduction-band bottom to HSE06's, electrons are bound hardly more deeply than in the perfect crystal, if at all, and may lie on the host. So that charge isn't counted. Whether a charge more positive than 0 is stable isn't known, since that turns on an energy that this method can't give. Whether a charge more negative than 0 is stable isn't known, since that turns on an energy that this method can't give.", "These numbers aren't settled, and are only for information. With the Fermi level at the valence-band top, the formation energy came out at 0.22 eV at a charge of +1 and 2.49 eV at −1. Counted from the valence-band top, the runs put the level (+1/0) at 0.54 eV and the level (0/−1) at 1.73 eV.", "The remaining notes are on the crystal's structure and ground state.", "At its size, the gap in r²SCAN is typically 20 to 40% too narrow, by our tests, and can be under half the real one."]}, "run_times": {"this_property": ["Our DFT code, r²SCAN single point (13 atoms, 4×4×4 k-mesh): 12 s on 4 vCPUs (Intel Xeon).", "Our DFT code, HSE06 single point with band energies (13 atoms, 108 k-points, bands at 2 k-points): 93 s on 16 vCPUs (Intel Xeon).", "Our DFT code, r²SCAN single point with band energies (13 atoms, 108 k-points, bands at 4 k-points): 18 s on 4 vCPUs (Intel Xeon).", "Our DFT code, r²SCAN DFPT Γ-point phonons, permittivity and Born charges with their ground state (13 atoms, 128 k-points, further k-points of its own for the field's response): 52 s on 16 vCPUs (AMD EPYC).", "pydefect, finite-size charge corrections, 10 runs: 2 to 4 s each on 4 vCPUs (Intel Xeon), summing to 25 s.", "Our DFT code, r²SCAN single point, 4 runs (52 atoms, 1 k-point): from 15 s to 46 s (spin-polarised, charged cell) on 4 vCPUs (Intel Xeon), summing to 2.0 min.", "Its runs, timed or not, include those on the perfect crystal, and any on an element, but not those behind its hull of competing phases."]}}